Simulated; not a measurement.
{"formula": "RbSc(SO4)2", "space_group": "P-3m1", "property": "large polarons", "method": {"name": "r²SCAN, by Fröhlich's model and Feynman's solution of it, from the band masses, the Born charges and the vibrations at Γ", "program": "dft", "known_error": "In our tests on six simple semiconductors and halides, the electrons' coupling lay within 20% of the value that follows from measurements in five (listed by Devreese, arXiv:cond-mat/0004497) and was half of it in CuCl (whose measured phonon we took from memory), and holes, edges of d or f bands and compounds of Pb, Bi or Po weren't tested."}, "notes": ["Masses are in electron masses, at the polar phonons' energy from each band edge, and α is the Fröhlich coupling. The model leaves out short-range forces, which can trap a carrier whatever its α.", "Here k is in the reciprocal vectors of the cell that is given.", "The remaining notes are on the crystal's structure and ground state.", "The gap in r²SCAN is typically 20 to 30% too narrow, by our tests."], "caution": "Some of these results are doubtful; see the notes after them.", "values": {"electron_frohlich_coupling": null, "electron_polaron_binding_meV": null, "electron_polaron_mass_m_e": null, "hole_frohlich_coupling": null, "hole_polaron_binding_meV": null, "hole_polaron_mass_m_e": null, "mean_longitudinal_polar_phonon_meV": null}, "structure": {"cell": {"a": 5.261, "c": 7.979}, "sites": [["Rb", "1a", 0, 0, 0], ["Sc", "1b", 0, 0, 0.5], ["S", "2d", "1/3", "2/3", 0.2777], ["O", "2d", "1/3", "2/3", 0.0965], ["O", "6i", 0.1809, 0.8191, 0.343]], "relaxed_in": "r²SCAN", "starting_structure": "a calculated one from the Materials Cloud three-dimensional crystals database, as copied in the data set Massive Atomic Diversity"}, "ground_state": {"method": "r²SCAN", "program": "dft", "energy_above_hull_meV_per_atom": 10, "magnetic_order": "none"}, "notes_on_the_results": {"notes": ["A vibration at Γ is imaginary, at 81i cm⁻¹, so the crystal would distort. That vibration's kinetic energy is 100% O.", "ε∞ is 2.49. What follows is for the undistorted crystal, and leaves out any vibration that stays imaginary with the long wave's own field. By the others, 1/ε∞ − 1/ε₀, as a mean over directions, is 0.259. The longitudinal polar modes that screen most lie between 13 and 156 meV. One mean stands for them only roughly. Of all this, only ε∞ counts as a value.", "Electrons, at Γ: the conductivity mass is 1.4, and α uses ⟨√m⟩² = 1.6. Summed over the polar modes, α is 5.61, and with a mean phonon of 56 meV the length √(ħ/2mω) is 6.4 Å. The polaron is bound by 349 meV, and its mass is 14. With the band's anisotropy, the coupling is taken to add to the polaron's mass as α = 6.58 would in a round band. By direction and band, the masses run from about 1.0 to 6.9 or more, so one mass stands for them only roughly. The polaron's binding and mass are unsure, since so strongly coupled a carrier may well trap itself and hop, which a large polaron's model doesn't describe. None of these numbers for the electrons counts as a value, since the crystal would distort.", "Holes, at A: the conductivity mass is 4.9, and α uses ⟨√m⟩² = 5.3, over 3 bands. Summed over the polar modes, α is 10.01, and with a mean phonon of 58 meV the length √(ħ/2mω) is 3.5 Å. The polaron is bound by 781 meV, and its mass is 920. With the band's anisotropy, the coupling is taken to add to the polaron's mass as α = 11.04 would in a round band. The bands' mixing, which is left out, would make the polaron heavier. By direction and band, the masses run from about 1.7 to 28 or more, so one mass stands for them only roughly. The polaron's binding and mass are unsure, since so strongly coupled a carrier may well trap itself and hop, which a large polaron's model doesn't describe. None of these numbers for the holes counts as a value, since the crystal would distort, and since in r²SCAN another valley at a point near k = (0, 0.5, 0.01), or a flat stretch of the band, lies within 0.05 eV of their edge, and the model leaves that out.", "The remaining notes are on the crystal's structure and ground state.", "The crystal lies 10 meV per atom above another structure of this formula, one from OQMD in space group P-3."]}, "run_times": {"this_property": ["r²SCAN DFPT Γ-point phonons, permittivity and Born charges with their ground state (12 atoms, 75 k-points, further k-points of its own for the field's response): 20 s on 16 vCPUs (AMD EPYC).", "r²SCAN single point with band energies, 4 runs (12 atoms, 75 k-points): from 8 s to 27 s (both of those: bands at 56 k-points) on 4 vCPUs, summing to 67 s.", "Together these used 9.8 vCPU-minutes."]}}